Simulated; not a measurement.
{"material": "amorphous SiO₂/largely crystalline HfO₂ with an oxide layer of 75% Ga and 25% Ge", "family": "dipole layers between amorphous silica and largely crystalline hafnia", "design": {"dopant": "Ge", "codopant": "Ga", "share": 75}, "added_cations_1e14_per_cm2": {"Ga": 5.44, "Ge": 1.81}, "method": "Learned potentials made this structure. NEP89 quenched the two films, and PET-MAD relaxed them, and then, with every mass set to 25 u, melted the middle of the stack at 5000 K, held it at 3200 K for 4.5 ps, cooled it to 1400 K in 9 ps and then to 100 K, and relaxed it. r²SCAN at 500 eV (PAW, Γ point, dipole correction) then relaxed it for up to 12 steps, towards 0.12 eV/Å. Atoms tagged 0 stayed where the potentials put them, and those tagged 2 moved as one body. The undoped stacks' and crystalline oxides' values were calculated beforehand in the DFT code, with the same PAW files. A threshold shift is the vacuum step of a blank, which is the same stack with a layer of HfO₂, less this stack's.", "check_against_measurements": "This method missed its check: for six elements, differences between mean shifts were 0.32 V off, where 0.25 was allowed and predicting no change gives 0.44. That supports a large change's direction, and not its size. The other quantities are unchecked. No measured shift was compared for Ga. No measured shift was compared for Ge.", "limits": "There is no silicon channel, gate metal or fixed charge, and the layer was put at the interface by hand. The potentials have no explicit long-range electrostatics. PET-MAD's energies favour large dipoles more than r²SCAN's do, so it probably exaggerates differences between layers. The slab's free faces can set its gap. The melt's height is fixed by an assumed volume for each oxide, which the added thickness mostly repeats.", "note": "This is one small glass. Its step scatters from glass to glass by 0.6 to 1.2 V, depending on the layer, so only the mean of many is a prediction. A state's shares are as the DFT code divides it among the atoms, and another division would give other shares.", "zero_of_the_shifts": "The blank only adds HfO₂ to HfO₂, which should shift nothing, yet its vacuum step lies 0.26 ± 0.05 V from that of the stack with no layer, for an unknown cause. So the zero of these shifts is unsure by about that much, and those from the blank were mostly more negative than the measured ones.", "threshold_shift_of_all_cells_V": {"mean": 0.175, "standard_error": 0.072, "cells": 128, "mean_from_the_stack_with_no_layer": 0.44}, "r2SCAN": {"vacuum_step_hafnia_less_silica_eV": -2.979, "slab_gap_eV": 3.591, "highest_filled_state_shares": {"Si": 0.01, "O": 0.95, "Hf": 0.0, "Ga": 0.04, "Ge": 0.0}, "lowest_empty_state_shares": {"Si": 0.01, "O": 0.48, "Hf": 0.42, "Ga": 0.04, "Ge": 0.06}, "threshold_shift_V": 0.674, "largest_force_left_eV_per_angstrom": 0.106, "dopants": {"Ga": {"effective_coordination_number": 3.98, "oxygen_bond_angstrom": 1.866, "share_of_its_oxygens_on_Si": 0.65, "share_of_its_oxygens_on_Hf": 0.55}, "Ge": {"effective_coordination_number": 3.98, "oxygen_bond_angstrom": 1.748, "share_of_its_oxygens_on_Si": 0.38, "share_of_its_oxygens_on_Hf": 0.62}}, "Si_O_Si_bridges": 37, "oxygens_on_one_Si": 23, "O_O_bonds": 0}, "structure_from_the_learned_potentials": {"cell_angstrom": [10.5, 10.5, 29.0], "elements": "Si O Si Si Si O O Si O O Si O O O O O Si O Si O O O O Si O Si Si O O O O Si O O O Si Si Si O O O Si Si Si Si O Si O O O O O O Si O O Si O O O O O O O O O Si O O Si O O Hf Hf O O O O Hf O Hf O O O O O O O Hf O O O O Hf Hf O O O Hf Hf O O Hf Hf O O O Hf O O O O O O O Hf Hf O Hf O O O O O O O O Hf O Hf O Hf Hf O O Hf O Hf O Hf O Hf Hf O O O Ga O Ga O Ga O Ga O Ge O O O O O Ga O O Ga Ge", "tags": "000101000001100001110101011000110100001110110110101011000011010011101011212221211122111211212222122122212211221122212211112211121211211221221111111111111111111111111", "positions_angstrom": [[4.517, 4.554, 6.281], [3.075, 4.313, 6.974], [4.161, 9.939, 6.298], [7.533, 7.739, 12.215], [8.043, 7.101, 6.364], [4.342, 0.386, 10.279], [4.951, 3.144, 5.624], [3.866, 0.668, 8.779], [1.1, 3.578, 8.641], [8.564, 9.489, 8.729], [5.426, 1.963, 6.641], [9.262, 0.475, 10.771], [9.726, 3.515, 10.557], [9.339, 2.092, 8.369], [1.422, 2.11, 6.534], [8.844, 5.83, 5.767], [1.598, 0.598, 7.114], [6.913, 8.552, 13.453], [4.229, 0.652, 11.857], [7.63, 8.792, 10.989], [9.036, 8.365, 6.426], [6.372, 4.003, 11.013], [6.899, 2.22, 7.207], [8.308, 6.465, 16.943], [2.257, 0.732, 8.592], [5.652, 5.465, 11.182], [8.92, 9.518, 10.293], [7.51, 6.721, 7.861], [4.508, 1.939, 7.995], [8.569, 0.456, 6.472], [9.94, 9.354, 13.287], [10.274, 8.092, 12.249], [5.689, 4.797, 7.388], [1.555, 7.052, 17.911], [2.621, 10.382, 6.078], [6.006, 6.187, 8.16], [9.541, 4.578, 6.482], [8.461, 1.982, 6.988], [6.654, 6.432, 11.99], [5.548, 6.077, 9.696], [10.223, 8.598, 10.719], [9.264, 9.726, 7.262], [6.341, 2.962, 12.231], [3.82, 9.172, 18.693], [1.624, 3.633, 7.088], [2.669, 0.984, 12.121], [1.657, 1.37, 13.291], [5.227, 0.574, 5.826], [9.008, 7.116, 12.508], [0.638, 4.596, 6.223], [0.956, 7.865, 15.23], [5.017, 7.252, 7.439], [0.352, 2.173, 12.701], [5.899, 9.702, 13.924], [9.304, 4.631, 8.116], [4.519, 5.859, 5.29], [5.155, 7.275, 5.813], [0.322, 10.137, 7.307], [8.751, 4.025, 14.018], [4.724, 9.922, 12.799], [6.736, 7.377, 5.429], [2.1, 4.405, 18.408], [4.384, 8.617, 5.391], [4.37, 9.854, 7.937], [1.188, 7.454, 12.648], [1.038, 5.38, 14.237], [1.657, 6.86, 14.11], [8.979, 3.137, 5.966], [2.256, 9.601, 18.215], [10.008, 3.449, 9.001], [5.063, 1.994, 12.138], [7.2, 10.485, 19.716], [3.674, 2.893, 22.19], [1.746, 6.241, 19.644], [8.917, 1.482, 21.705], [3.676, 1.521, 23.664], [1.927, 4.011, 21.888], [5.784, 2.058, 17.949], [0.175, 2.897, 22.185], [7.147, 2.581, 20.061], [7.017, 3.696, 18.193], [0.256, 2.466, 20.083], [5.423, 1.483, 21.704], [3.672, 6.781, 23.635], [9.591, 1.649, 14.774], [0.193, 7.832, 19.992], [3.626, 0.086, 19.852], [1.929, 9.268, 21.876], [5.497, 6.639, 19.38], [5.107, 10.07, 18.088], [7.175, 4.342, 23.709], [6.746, 6.761, 17.388], [3.671, 4.339, 23.71], [0.178, 8.151, 22.156], [5.423, 5.489, 23.274], [8.923, 4.008, 21.893], [1.184, 1.813, 17.816], [3.68, 9.577, 23.694], [8.927, 0.227, 23.282], [0.432, 8.621, 18.049], [5.422, 4.009, 21.898], [0.177, 4.342, 23.703], [7.177, 8.148, 22.16], [7.637, 2.208, 14.661], [0.174, 6.781, 23.628], [5.42, 6.736, 21.682], [3.704, 2.619, 19.902], [8.73, 6.462, 19.662], [5.432, 9.266, 21.879], [1.927, 6.741, 21.678], [3.232, 6.987, 14.28], [5.146, 4.673, 18.137], [7.172, 1.523, 23.666], [0.179, 9.579, 23.694], [0.176, 1.522, 23.655], [8.74, 1.097, 19.767], [3.679, 8.149, 22.158], [7.172, 6.782, 23.637], [9.789, 1.327, 16.673], [3.715, 5.538, 20.011], [4.382, 1.202, 15.655], [7.732, 0.932, 16.436], [8.919, 6.738, 21.679], [7.181, 9.578, 23.7], [7.089, 5.242, 19.671], [3.84, 8.081, 19.985], [10.48, 3.418, 16.357], [1.926, 5.489, 23.267], [5.809, 6.254, 14.828], [7.172, 2.895, 22.191], [0.002, 5.221, 19.76], [5.489, 1.02, 19.626], [8.924, 5.489, 23.269], [5.519, 9.231, 15.477], [9.138, 7.572, 17.834], [5.43, 0.227, 23.283], [1.93, 1.485, 21.703], [0.146, 3.667, 14.39], [8.927, 9.266, 21.877], [1.93, 0.227, 23.28], [3.832, 4.452, 15.319], [0.181, 3.687, 18.373], [1.732, 0.912, 19.497], [7.145, 7.743, 20.035], [8.782, 5.121, 17.835], [7.745, 2.153, 12.405], [9.377, 2.052, 11.534], [6.585, 0.624, 14.149], [3.734, 2.738, 15.213], [6.215, 3.65, 13.72], [5.419, 7.493, 16.177], [2.104, 2.577, 14.298], [4.305, 5.544, 13.939], [4.418, 7.711, 17.761], [0.391, 9.431, 14.733], [10.359, 10.435, 19.141], [7.174, 3.666, 16.127], [10.33, 9.869, 16.368], [8.921, 2.442, 18.222], [4.357, 5.29, 12.118], [5.803, 0.537, 16.592], [8.487, 6.36, 15.393], [1.58, 0.1, 14.297], [7.286, 5.056, 14.742], [3.737, 4.1, 18.982]]}, "structure_after_r2SCAN": {"cell_angstrom": [10.5, 10.5, 29.0], "elements": "Si O Si Si Si O O Si O O Si O O O O O Si O Si O O O O Si O Si Si O O O O Si O O O Si Si Si O O O Si Si Si Si O Si O O O O O O Si O O Si O O O O O O O O O Si O O Si O O Hf Hf O O O O Hf O Hf O O O O O O O Hf O O O O Hf Hf O O O Hf Hf O O Hf Hf O O O Hf O O O O O O O Hf Hf O Hf O O O O O O O O Hf O Hf O Hf Hf O O Hf O Hf O Hf O Hf Hf O O O Ga O Ga O Ga O Ga O Ge O O O O O Ga O O Ga Ge", "tags": "000101000001100001110101011000110100001110110110101011000011010011101011212221211122111211212222122122212211221122212211112211121211211221221111111111111111111111111", "positions_angstrom": [[4.517, 4.554, 6.281], [3.075, 4.313, 6.974], [4.161, 9.939, 6.298], [7.5, 7.915, 12.268], [8.043, 7.101, 6.364], [4.336, 0.469, 10.307], [4.951, 3.144, 5.624], [3.866, 0.668, 8.779], [1.1, 3.578, 8.641], [8.564, 9.489, 8.729], [5.426, 1.963, 6.641], [9.012, 0.637, 10.772], [9.732, 3.559, 10.558], [9.339, 2.092, 8.369], [1.422, 2.11, 6.534], [8.844, 5.83, 5.767], [1.598, 0.598, 7.114], [6.932, 8.769, 13.51], [4.266, 0.807, 11.876], [7.574, 8.894, 10.993], [9.036, 8.365, 6.426], [6.454, 4.171, 11.135], [6.899, 2.22, 7.207], [8.402, 6.703, 17.064], [2.257, 0.732, 8.592], [5.667, 5.602, 11.234], [8.852, 9.644, 10.302], [7.51, 6.721, 7.861], [4.508, 1.939, 7.995], [8.569, 0.456, 6.472], [9.924, 9.546, 13.451], [10.239, 8.315, 12.366], [5.689, 4.797, 7.388], [1.655, 7.303, 18.074], [2.621, 10.382, 6.078], [6.006, 6.187, 8.16], [9.541, 4.578, 6.482], [8.461, 1.982, 6.988], [6.606, 6.621, 12.065], [5.571, 6.12, 9.714], [10.194, 8.851, 10.848], [9.264, 9.726, 7.262], [6.384, 3.12, 12.337], [3.918, 9.413, 18.831], [1.624, 3.633, 7.088], [2.718, 1.177, 12.185], [1.694, 1.556, 13.345], [5.227, 0.574, 5.826], [8.981, 7.324, 12.592], [0.638, 4.596, 6.223], [1.041, 8.073, 15.341], [5.017, 7.252, 7.439], [0.362, 2.309, 12.765], [5.924, 9.908, 14.015], [9.304, 4.631, 8.116], [4.519, 5.859, 5.29], [5.155, 7.275, 5.813], [0.322, 10.137, 7.307], [8.796, 4.254, 14.136], [4.755, 10.124, 12.888], [6.736, 7.377, 5.429], [2.182, 4.635, 18.563], [4.384, 8.617, 5.391], [4.37, 9.854, 7.937], [1.157, 7.677, 12.758], [1.076, 5.588, 14.33], [1.696, 7.069, 14.186], [8.979, 3.137, 5.966], [2.349, 9.84, 18.365], [10.008, 3.449, 9.001], [5.129, 2.136, 12.154], [7.3, 10.729, 19.876], [3.765, 3.123, 22.337], [1.816, 6.465, 19.791], [9.008, 1.712, 21.852], [3.767, 1.751, 23.812], [2.018, 4.241, 22.035], [5.898, 2.282, 18.086], [0.266, 3.127, 22.332], [7.246, 2.82, 20.206], [7.106, 3.924, 18.304], [0.336, 2.704, 20.226], [5.514, 1.713, 21.851], [3.763, 7.011, 23.782], [9.643, 1.887, 14.886], [0.286, 8.053, 20.145], [3.723, 0.327, 19.995], [2.02, 9.498, 22.023], [5.59, 6.883, 19.508], [5.202, 10.312, 18.221], [7.266, 4.572, 23.856], [6.838, 6.991, 17.517], [3.762, 4.569, 23.857], [0.268, 8.381, 22.303], [5.514, 5.719, 23.421], [9.014, 4.238, 22.04], [1.25, 2.042, 17.96], [3.771, 9.807, 23.841], [9.018, 0.457, 23.429], [0.522, 8.868, 18.201], [5.513, 4.239, 22.045], [0.268, 4.571, 23.85], [7.268, 8.378, 22.308], [7.676, 2.421, 14.763], [0.265, 7.011, 23.775], [5.511, 6.966, 21.829], [3.806, 2.874, 20.049], [8.818, 6.688, 19.796], [5.523, 9.496, 22.026], [2.018, 6.971, 21.825], [3.276, 7.196, 14.297], [5.239, 4.908, 18.274], [7.263, 1.753, 23.813], [0.27, 9.809, 23.841], [0.267, 1.752, 23.802], [8.84, 1.345, 19.91], [3.77, 8.379, 22.305], [7.263, 7.011, 23.784], [9.853, 1.558, 16.773], [3.803, 5.779, 20.153], [4.428, 1.461, 15.842], [7.805, 1.144, 16.55], [9.01, 6.968, 21.826], [7.272, 9.808, 23.847], [7.183, 5.476, 19.801], [3.959, 8.329, 20.13], [10.574, 3.638, 16.453], [2.017, 5.719, 23.414], [5.865, 6.451, 14.945], [7.263, 3.125, 22.338], [0.076, 5.442, 19.882], [5.59, 1.256, 19.764], [9.015, 5.719, 23.416], [5.569, 9.435, 15.58], [9.238, 7.802, 17.962], [5.52, 0.457, 23.43], [2.021, 1.715, 21.85], [0.194, 3.868, 14.47], [9.018, 9.496, 22.024], [2.021, 0.457, 23.427], [3.856, 4.67, 15.369], [0.266, 3.912, 18.47], [1.817, 1.15, 19.636], [7.24, 7.972, 20.182], [8.866, 5.355, 17.953], [7.807, 2.347, 12.558], [9.382, 2.148, 11.595], [6.596, 0.832, 14.292], [3.782, 2.954, 15.265], [6.235, 3.803, 13.836], [5.508, 7.706, 16.296], [2.148, 2.764, 14.352], [4.366, 5.758, 14.0], [4.519, 7.952, 17.898], [0.446, 9.628, 14.848], [10.46, 10.656, 19.328], [7.243, 3.897, 16.246], [10.433, 10.104, 16.498], [9.009, 2.668, 18.343], [4.38, 5.416, 12.189], [5.88, 0.749, 16.693], [8.565, 6.594, 15.515], [1.619, 0.292, 14.362], [7.36, 5.283, 14.865], [3.828, 4.346, 19.115]]}, "run_times": ["melt and quench of 2 cells with the learned potential PET-MAD, 64 runs (165 atoms): 2,608 to 5,691 s each on 4 vCPUs (AMD EPYC, Intel Xeon).", "r²SCAN relaxation, 128 runs (165 atoms): 103 to 816 s each on 16 vCPUs (AMD EPYC, Intel Xeon).", "HSE06 single point, 4 runs (165 atoms): 396 to 759 s each on 16 vCPUs (AMD EPYC)."]}